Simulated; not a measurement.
{"formula": "GdMn2Ge2", "space_group": "I4/mmm", "property": "orbital make-up of the electronic states", "method": {"name": "r²SCAN, with Löwdin's projections of the states", "program": "our DFT code", "known_error": "In our tests on 61 crystals, our DFT code and VASP agreed within 0.05 eV on a centre and 1 point on a share nine times in ten, but another choice of orbitals often changes a share by 10 to 60% of itself, and typically moves a centre by 0.1 eV, or by 0.3 for an early metal's d and 0.7 for a metal's p."}, "notes": ["Our DFT code projects the states on free atoms' orbitals, made orthogonal by Löwdin's method, and our own script averages over energy, so counts and shares are approximate.", "A shell's centre is the mean energy of the middle 80% of its filled states, over all its element's atoms, and its marks are the means around their 10% and 90% points. Its count includes its share of the bonds, so a formally empty shell has one too.", "r²SCAN puts Gd's filled 4f states about 3 eV too high, and its empty ones too low.", "Energies are from the Fermi level, and states are counted down to −12 eV, or −17 for Gd 5d, Ge 4s and Ge 4p. A shell may have gaps between its marks, so its centre is a mean and needn't be a level. Weight in a distant band can pull a mark far out, and the centre too.", "Densities of states are of both spins, and are converged to about 5%, except beside narrow peaks and in dips. Those at the Fermi level are averaged over about 0.1 eV, so beside a steep edge they take in its tail.", "The rest of the states lies in shells that aren't named, such as most elements' outer s, or in no orbital, as between the atoms. Most metals' empty p shells aren't projected on, so their neighbours' counts and shares take in part of that weight.", "The d shell of Gd is wide enough to take in part of the neighbours' states, so its weight in the filled states and at the Fermi level can be too high.", "These states are calculated without spin–orbit coupling, which would split Gd 4f.", "The remaining notes are on the crystal's structure and ground state.", "r²SCAN can give a metal moments that are too large, or that the real one lacks, and can choose the wrong order.", "r²SCAN's large moments on Mn made several metals' volumes over 5% too large in our tests."], "caution": "The crystal's structure or ground state is in some doubt; see the notes after the results.", "values": {"filled_shells": {"Gd 5d": {"electrons_per_atom": 2.2, "centre_eV": -2.7, "lower_mark_eV": -8.2, "upper_mark_eV": -0.3}, "Gd 4f": {"electrons_per_atom": 7.1, "centre_eV": -5.54, "lower_mark_eV": -5.6, "upper_mark_eV": -5.5}, "Mn 3d": {"electrons_per_atom": 5.6, "centre_eV": -2.97, "lower_mark_eV": -4.3, "upper_mark_eV": -0.9}, "Ge 4s": {"electrons_per_atom": 1.4, "centre_eV": -9.16, "lower_mark_eV": -10.6, "upper_mark_eV": -4.7}, "Ge 4p": {"electrons_per_atom": 3.3, "centre_eV": -3.11, "lower_mark_eV": -5.8, "upper_mark_eV": -1.0}}, "states_at_the_fermi_level_per_eV_per_atom": 0.51, "mean_states_per_eV_per_atom_in_ranges_from_the_fermi_level": {"−1.5 to 0 eV": 0.53, "−0.3 to 0 eV": 0.75, "0 to 0.3 eV": 0.36, "0 to 1.5 eV": 0.77}, "shares_at_the_fermi_level_percent": {"Mn 3d": 47, "Gd 5d": 26, "Ge 4p": 17, "Ge 4s": 2, "Gd 4f": 1, "the rest": 7}, "states_at_the_fermi_level_per_eV_per_atom_of_its_element": {"Gd 5d": 0.66, "Gd 4f": 0.035, "Mn 3d": 0.6, "Ge 4s": 0.028, "Ge 4p": 0.21}}, "structure": {"cell": {"a": 4.073, "c": 11.059}, "sites": [["Gd", "2a", 0, 0, 0], ["Mn", "4d", 0, 0.5, 0.25], ["Ge", "4e", 0, 0, 0.3839]], "relaxed_in": "r²SCAN", "starting_structure": "a calculated one from the Materials Project"}, "ground_state": {"method": "r²SCAN", "program": "our DFT code", "energy_above_hull_meV_per_atom": 0, "magnetic_order": "antiferromagnetic", "kind_of_order_is_decided_in_this_method": false}, "notes_on_the_results": {"notes": ["Within 1.5 eV of the Fermi level the density of states, per eV and atom and averaged over about 0.1 eV, is highest (4.10) at the upper end of that range. Within 1.5 eV of the Fermi level it is lowest (0.29) at +0.30 eV.", "The remaining notes are on the crystal's structure and ground state.", "The magnetic order is undecided, since the lowest states are too close to rank with confidence.", "In its magnetic order, a distortion strains the crystal by up to 0.3%, which is averaged out in the structure that is given."]}, "run_times": {"this_property": ["Our DFT code, r²SCAN single point with density of states (10 atoms, 324 k-points, 1,536-point k-mesh for the density of states, spin-polarised): 77 s on 16 vCPUs (AMD EPYC)."]}}